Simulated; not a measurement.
{"formula": "Ba2TaN3", "space_group": "C2/c", "property": "lattice thermal conductivity", "of": {"temperature_K": 300}, "method": {"name": "the phonons' Boltzmann equation with three-phonon, four-phonon and isotope scattering, and wave-like tunnelling between branches, on forces from r²SCAN", "program": "The DFT code, phono3py 4.13 and FourPhonon 1.3, with our own scripts for the force constants", "known_error": "In our test of r²SCAN near 300 K on 44 crystals that are bonded in three dimensions, it lay typically 13% above single crystals' measured values and 50% above polycrystals', and one in ten was off by a factor of 2."}, "notes": ["The crystal is taken as perfectly ordered, and any mixing of its elements on one kind of site, as in a solid solution, would usually lower the conductivity, and greatly if their masses differ widely.", "The conductivity is a mean over directions, for the perfect lattice as it is at 0 K, whether or not that survives to this temperature.", "The force constants were fitted to the forces in 70 randomly displaced supercells, with Born charges found by perturbation theory with r²SCAN.", "The strongest bonds set the cubic forces' share, which says little of a loosely held atom.", "The carriers' medians are weighted by the heat that each mode carries, and that of the free path needn't be the product of the other two. These medians follow whichever modes still carry the heat, so more scattering can raise them.", "Branches are counted from the lowest at each wavevector.", "The phonons' mesh has 270 wavevectors, and a listed mode's share of the heat is that of all its equivalent wavevectors together. The modes nearest Γ also stand for the longer waves that the mesh misses, so their shares, and those of the lowest frequencies, depend on the mesh.", "Tunnelling between branches is in the conductivity, and is left out of the shares of the heat and of the medians.", "The grains' walls are taken to scatter every phonon. The values by axis within one grain have the bulk crystal's tunnelling.", "An element's sites are numbered in the order in which the structure lists them.", "Wavevectors q are in the reciprocal axes of the conventional cell.", "The values leave out spin–orbit coupling.", "The remaining notes are on the crystal's structure and ground state.", "One of its competing phases is an azide, and r²SCAN makes azides too stable beside N₂. So an azide can seem stable though the real one would release energy by giving off N₂.", "The gap in r²SCAN is typically 20 to 30% too narrow, by our tests."], "values": {"conductivity_W_per_m_K": 1.8, "conductivity_by_axis_W_per_m_K": {"a": 2.2, "b": 1.6, "c": 1.6}, "principal_conductivities_W_per_m_K": [1.5, 1.6, 2.2], "isotopically_pure_conductivity_W_per_m_K": 1.8, "conductivity_in_100_nm_grains_W_per_m_K": 1.4, "conductivity_by_axis_within_one_100_nm_grain_W_per_m_K": {"a": 1.8, "b": 1.2, "c": 1.3}, "frequency_below_which_heat_is_carried_in_100_nm_grains_cm-1": {"50%": 47, "90%": 351}, "percent_of_heat_by_the_lowest_three_branches_in_100_nm_grains": 45, "lattice_thermal_diffusivity_mm2_per_s": 1.1, "isochoric_heat_capacity_MJ_per_m3_K": 1.7, "heat_carriers": {"median_free_path_nm": 18, "median_speed_km_per_s": 2.0, "median_lifetime_ps": 9.1, "percent_of_heat_capacity_that_carries_half_the_heat": 0.98}, "frequency_below_which_heat_is_carried_cm-1": {"50%": 40, "90%": 294}, "percent_of_heat_by_frequency_cm-1": {"0 to 100": 79, "100 to 200": 7, "200 to 300": 4, "300 to 400": 4, "400 to 500": 0, "500 to 600": 0, "600 to 700": 1, "over 700": 5}, "percent_of_heat_by_branch": {"1": 19, "2": 22, "3": 14, "4": 4, "5": 7, "6": 1, "7 to 72": 32}, "modes_that_carry_the_most_heat": [{"branch": 3, "at": "q = (0, 1/5, 0)", "equivalent_wavevectors": 2, "frequency_cm-1": 23, "speed_km_per_s": 4.1, "lifetime_ps": 40, "percent_of_heat": 4.0}, {"branch": 3, "at": "q = (1/9, 0, 0)", "equivalent_wavevectors": 2, "frequency_cm-1": 25, "speed_km_per_s": 4.0, "lifetime_ps": 34, "percent_of_heat": 3.7}, {"branch": 2, "at": "q = (1/9, 1/5, 0)", "equivalent_wavevectors": 4, "frequency_cm-1": 20, "speed_km_per_s": 2.4, "lifetime_ps": 38, "percent_of_heat": 2.6}, {"branch": 2, "at": "q = (0, 0, 1/3)", "equivalent_wavevectors": 2, "frequency_cm-1": 19, "speed_km_per_s": 2.1, "lifetime_ps": 50, "percent_of_heat": 2.5}, {"branch": 2, "at": "q = (1/9, 0, 0)", "equivalent_wavevectors": 2, "frequency_cm-1": 13, "speed_km_per_s": 2.2, "lifetime_ps": 71, "percent_of_heat": 2.4}, {"branch": 3, "at": "q = (1/9, 1/5, 0)", "equivalent_wavevectors": 4, "frequency_cm-1": 31, "speed_km_per_s": 3.5, "lifetime_ps": 15, "percent_of_heat": 2.2}, {"branch": 1, "at": "q = (1/9, 1/5, 0)", "equivalent_wavevectors": 4, "frequency_cm-1": 17, "speed_km_per_s": 2.2, "lifetime_ps": 38, "percent_of_heat": 2.1}, {"branch": 2, "at": "q = (0, 1/5, 1/3)", "equivalent_wavevectors": 4, "frequency_cm-1": 23, "speed_km_per_s": 2.4, "lifetime_ps": 20, "percent_of_heat": 1.8}], "heat_capacity_weighted_anharmonic_linewidth_percent_of_frequency": 2.8, "cubic_forces_at_classical_thermal_displacements_percent_of_harmonic": 15, "four_phonon_percent_of_heat_carrying_phonons_scattering": 10, "tunnelling_percent_of_conductivity": 17}, "structure": {"cell": {"a": 6.171, "b": 11.853, "c": 13.303, "beta": 91.19}, "sites": [["Ba", "8f", 0.2435, 0.1141, 0.4238], ["Ba", "8f", 0.2495, 0.1977, 0.859], ["Ta", "8f", 0.2403, 0.4972, 0.3336], ["N", "4e", 0, 0.0072, 0.25], ["N", "4e", 0, 0.5599, 0.25], ["N", "8f", 0.1911, 0.3428, 0.3713], ["N", "8f", 0.2255, 0.0903, 0.0503]], "relaxed_in": "r²SCAN", "starting_structure": "a calculated one from the Materials Project"}, "ground_state": {"method": "r²SCAN", "program": "dft", "energy_above_hull_meV_per_atom": 0, "magnetic_order": "none"}, "notes_on_the_results": {"notes": ["The direction of the lowest principal value lies 14° from the normal to a and b.", "The conductivity would be 10% higher without four-phonon scattering, and unchanged in the relaxation-time approximation.", "Our own correction for the longest sound waves, which phono3py's mesh samples poorly, gives 11% of the conductivity.", "Tunnelling isn't calculated again for the mean values without four-phonon scattering, with one isotope of each element and in grains, but is held at 0.30 W/(m K).", "By the fitted force constants, the lowest optical mode at Γ is 41 cm⁻¹, moving the atoms mostly along a, with 53% of its kinetic energy on Ba (37% on Ba1 and 17% on Ba2) and 38% on Ta; and the lowest mode of the waves that double the cell, at q = (0, 0, 1/2), is 24 cm⁻¹, moving the atoms mostly along b, with 53% of its kinetic energy on Ba (27% on Ba1 and 26% on Ba2) and 38% on Ta. Under 40 cm⁻¹ the fit can be off by tens of cm⁻¹, and can hide a weak instability.", "A separate calculation of its harmonic spectrum, by frozen waves, found no imaginary mode at its own wavevectors."]}, "run_times": {"this_property": ["Drawing of randomly displaced supercells: 2 s on 4 vCPUs (AMD EPYC).", "r²SCAN single point, 60 runs: from 11 s (120 atoms, 1 k-point) to 36 s (120 atoms, 4 k-points) on 16 vCPUs, summing to 18 min.", "r²SCAN single point, 14 runs: from 22 s to 32 s (both of those: 72 atoms, 2 k-points) on 4 vCPUs (AMD EPYC), summing to 6.5 min.", "r²SCAN DFPT permittivity and Born charges with their ground state (24 atoms, 30 k-points, further k-points of its own for the field's response): 44 s on 16 vCPUs (AMD EPYC).", "phono3py and FourPhonon, phonon Boltzmann transport with three-phonon scattering and randomly sampled four-phonon processes, after a fit of force constants to given forces (24 atoms, 270 three-phonon q-points): 8.9 min on 16 vCPUs (AMD EPYC).", "Together these used 7.8 vCPU-hours."]}}